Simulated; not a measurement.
{"formula": "ZrTiZnGa", "space_group": "I-4m2", "property": "relaxed structure and formation energy", "method": {"name": "r²SCAN", "program": "dft", "known_error": "On alloys and other crystals with few anions or none in our tests, it missed measured formation enthalpies by 0.05 eV per atom and volumes by 1.5% on average. Its competing phases and elements may have used any of our builds. Put on one zero, their energies agreed within 0.13 meV per atom in nine of ten, but about one magnetic run in fifty ended in another state."}, "notes": ["A learned potential took the relaxation's first steps, and DFT finished it. No distortion of lower symmetry was looked for, except any that an order of spins or orbitals brings, so the crystal may be unstable against one.", "The hull is built from a list of measured and predicted phases of these elements, in the same method. Most of those were relaxed by a learned potential and then loosely by DFT, which in a few left the potential's cell as it was.", "In our tests the cohesive energies of 22 transition metals missed by 0.4 eV per atom on average, and a compound carries its elements' errors in proportion.", "The states at the Fermi level are averaged over about 0.1 eV.", "Our list of phases has no other structure of this formula, so none was compared.", "r²SCAN can give a metal moments that are too large, or that the real one lacks, and can choose the wrong order."], "caution": "Some of these results are doubtful; see the notes after them.", "values": {"formation_energy_eV_per_atom": -0.419, "energy_above_hull_meV_per_atom": 80, "cohesive_energy_eV_per_atom": 4.09, "band_gap_eV": 0.0, "states_at_fermi_level_per_eV_per_atom": 0.56, "unenhanced_sommerfeld_coefficient_mJ_per_K2_per_mol_of_atoms": 1.31, "density_g_per_cm3": 6.69, "volume_Å3_per_atom": 17.01, "magnetic_order": "antiferromagnetic", "kind_of_order_is_decided_in_this_method": true, "net_moment_μB_per_formula_unit": 0.0, "dimensions_of_bonding": 3, "is_polar": false, "nearest_neighbours_Å": {"Ti–Zn": 2.86, "Zr–Ga": 2.86, "Zr–Zn": 2.86}, "neighbours": {"Zr": "4 Zn at 2.86 Å, 4 Ga at 2.86 Å and 4 Ti at 2.95 Å [cuboctahedron]", "Ti": "4 Zn at 2.86 Å, 4 Ga at 2.86 Å and 4 Zr at 2.95 Å [cuboctahedron]", "Zn": "4 Zr at 2.86 Å, 4 Ti at 2.86 Å and 4 Ga at 2.95 Å [cuboctahedron]", "Ga": "4 Zr at 2.86 Å, 4 Ti at 2.86 Å and 4 Zn at 2.95 Å [cuboctahedron]"}, "lowest_mixture_of_other_formulas": [{"formula": "ZrTiZn4", "space_group": "F-43m", "share_of_atoms": 0.375, "formation_energy_eV_per_atom": -0.337, "structure_is_from": "Alexandria"}, {"formula": "Zr3Ti2Ga3", "space_group": "P6_3/mcm", "share_of_atoms": 0.367, "formation_energy_eV_per_atom": -0.591, "structure_is_from": "the Materials Project"}, {"formula": "Zr2Ti3Ga4", "space_group": "P2_1/c", "share_of_atoms": 0.225, "formation_energy_eV_per_atom": -0.619, "structure_is_by_analogy": true}, {"formula": "Ti5Ga3", "space_group": "I4/mcm", "share_of_atoms": 0.033, "formation_energy_eV_per_atom": -0.507, "structure_is_from": "the Materials Project"}], "energy_above_that_mixture_meV_per_atom": 80}, "structure": {"cell": {"a": 4.174, "c": 7.814}, "sites": [["Zr", "2a", 0, 0, 0], ["Ti", "2b", 0, 0, 0.5], ["Zn", "2c", 0, 0.5, 0.25], ["Ga", "2d", 0, 0.5, 0.75]], "relaxed_in": "r²SCAN", "before_relaxation": {"source": "a calculated one from the Alexandria database", "space_group": "I-4m2", "cell": {"a": 4.205, "c": 7.788}, "sites": [["Zr", "2a", 0, 0, 0], ["Ti", "2b", 0, 0, 0.5], ["Zn", "2c", 0, 0.5, 0.25], ["Ga", "2d", 0, 0.5, 0.75]]}}, "notes_on_the_results": {"notes": ["The formation energy is relative to ω-Zr (lower in r²SCAN than its usual form), ω-Ti (lower in r²SCAN than its usual form), hcp Zn and α-Ga.", "In its magnetic order, a distortion strains the crystal by up to 0.5%, which is averaged out in the structure that is given."]}, "run_times": {"relaxation_and_ground_state": ["The learned potential PET-MAD, first guess at the structure, which DFT may not use (4 atoms): 7 s on 4 vCPUs (AMD EPYC).", "r²SCAN single point, 6 runs: from 8 s (4 atoms, 128 k-points, spin-polarised) to 35 s (8 atoms, 216 k-points, spin-polarised, light settings) on 4 vCPUs (Intel Xeon), summing to 1.9 min.", "r²SCAN single point, 3 runs (8 atoms, spin-polarised): from 20 s (300 k-points, light settings) to 31 s (675 k-points) on 16 vCPUs (Intel Xeon), summing to 73 s.", "r²SCAN relaxation (4 atoms, 600 k-points, spin-polarised, 5 steps): 40 s on 4 vCPUs (Intel Xeon).", "r²SCAN relaxation, 2 runs (spin-polarised): 11 s (8 atoms, 288 k-points, 5 steps) and 14 s (4 atoms, 3,456 k-points, 4 steps) on 16 vCPUs (AMD EPYC).", "r²SCAN single point with band energies (8 atoms, 675 k-points, bands at 477 k-points, spin-polarised): 68 s on 16 vCPUs (Intel Xeon).", "Together these used 55 vCPU-minutes."]}}